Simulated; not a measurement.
{"formula": "Ba2SrGa2Al3", "space_group": "P6_3/mmc", "property": "optical response and colour of a metal", "method": {"name": "r²SCAN", "program": "dft", "known_error": "In our tests on 21 metals, its reflectance near 633 nm missed the measured one by 4 percentage points in the median, but by 19 to 28 in copper, TiN and AuAl₂, and in an earlier test by 38 in VN."}, "notes": ["The spectrum is that of independent particles, without local fields or spin–orbit coupling. The free electrons' damping isn't calculated, but taken as 0.1 eV. The transitions between bands are smeared by 0.1 eV, and their lifetimes, which would smooth peaks and dips, are left out.", "A reflectance is a flat surface's at normal incidence, and the colour is that of its mirror reflection in daylight. They and ε are means over polarisations. The film is free-standing and has that mean ε, and the sunlight is AM1.5G. The sphere is far smaller than the wavelength, and a value for a range is a mean over photon energy. The dip is the lowest clear local minimum from 390 to 750 nm, and its place is only rough.", "The lowest plasmon is taken as the first energy at which ε₁ rises through zero with an ε₂ under 2, or under 5 if that zero is sharp. The strongest peak of energy loss can lie far higher. Over 8 eV ε₁ often grazes zero, so the plasmon can be many eV wide, and another zero could have counted. Its energy hasn't been tested against measurement."], "values": {"unscreened_plasma_energy_of_free_electrons_eV": 2.89, "polarisation_of_plasmon_and_onset": "none, as they are those of the mean ε", "lowest_plasmon_eV": 10.97, "interband_onset_eV": null, "reflectance_percent": {"450 nm": 51, "550 nm": 51, "633 nm": 53, "650 nm": 55}, "permittivity_at_633_nm": {"ε1": 0.85, "ε2": 21}, "dip_in_reflectance": {"wavelength_nm": 570, "reflectance_percent": 50}, "interband_ε2": {"0.5 eV": 19, "0.75 eV": 24, "1 eV": 18, "1.25 eV": 20, "1.5 eV": 22, "2 eV": 19, "3 eV": 15, "5 eV": 4.7}, "colour_CIELAB": {"L*": 77, "a*": 0, "b*": 0, "C*": 0}, "sunlight_absorbed_by_an_opaque_piece_percent": 48, "daylight_through_a_10_nm_film_percent": 23, "width_of_hyperbolic_range_eV": 0.0, "absorption_of_a_small_sphere_in_water_um2_per_um3": {"400 to 700 nm": 14, "700 to 1350 nm": 4.6}, "mean_interband_ε2_from_800_to_2500_nm": 21}, "structure": {"cell": {"a": 5.844, "c": 14.948}, "sites": [["Ba", "4f", "1/3", "2/3", 0.1207], ["Sr", "2a", 0, 0, 0], ["Ga", "4f", "1/3", "2/3", 0.6101], ["Al", "6h", 0.8363, 0.6726, 0.25]], "relaxed_in": "r²SCAN", "starting_structure": "a calculated one, made by putting other elements into a structure from the Materials Project or the Crystallography Open Database and relaxing it with the learned potential PET-OMat"}, "ground_state": {"method": "r²SCAN", "program": "dft", "energy_above_hull_meV_per_atom": 45, "magnetic_order": "none"}, "notes_on_the_results": {"notes": ["The mean ε₁ first rises through zero at 0.54 eV, but with an ε₂ of 26 that is too damped to count as a plasmon. The lowest zero that is sharp, or has little loss, is the plasmon at 10.97 eV.", "Up to 8 eV, the mean ε₂ of the transitions between bands has a local peak of 26 at 1.7 eV. It is already over 1 at 0.3 eV, the lowest energy that is looked at, so no onset is given. A clear window, in which it stays under 1 just above the plasmon, is looked for only where the plasmon lies under 5 eV.", "At 633 nm, by axis, ε is 2.2 + 19i across c and −1.9 + 24i along c. Depending on the polarisation, it reflects 51% across c and 58% along c, a contrast of 7 points.", "The absorption of a small sphere of it in water has no strong, clear peak between 0.5 and 5 eV, but rises to 97 μm² per μm³ by 5 eV. The sphere's plasmon needs ε₁ near −3.5 and a small ε₂.", "From 2.35 eV to 2.92 eV, ε₁ is negative for one polarisation and positive for another, and that is the widest of several such stretches. But to count as hyperbolic it has to be larger in size than ε₂ in both, and no such range is 0.05 eV wide. Within that stretch it comes nearest at 2.48 eV, where ε is −2.0 + 18i across c and 1.9 + 16i along c.", "The remaining notes are on the crystal's structure and ground state.", "Another structure of this formula, one from our own calculations in space group P6_3mc, lies 41 meV per atom below the crystal."]}, "run_times": {"this_property": ["r²SCAN single point with independent-particle optics (16 atoms, 192 k-points, 217 bands, k·p interpolation between the k-points): 2.6 min on 4 vCPUs (AMD EPYC)."]}}